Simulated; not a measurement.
{"formula": "C4H6AgN3O3S", "space_group": "P-1", "property": "orbital make-up of the electronic states", "method": {"name": "r²SCAN+rVV10, with Löwdin's projections of the states", "program": "our DFT code", "known_error": "In our tests on 61 crystals, our DFT code and VASP agreed within 0.05 eV on a centre and 1 point on a share nine times in ten, but another choice of orbitals often changes a share by 10 to 60% of itself, and typically moves a centre by 0.1 eV, or by 0.3 for an early metal's d and 0.7 for a metal's p."}, "notes": ["Our DFT code projects the states on free atoms' orbitals, made orthogonal by Löwdin's method, and our own script averages over energy, so counts and shares are approximate.", "A shell's centre is the mean energy of the middle 80% of its filled states, over all its element's atoms, and its marks are the means around their 10% and 90% points. Its count includes its share of the bonds, so a formally empty shell has one too.", "What a shell has below the lowest energy that is counted, as in the 2s bands of N, O and F, is left out, so its count can be short.", "Energies are from the valence-band top, and states are counted down to −12 eV. A shell may have gaps between its marks, so its centre is a mean and needn't be a level. Weight in a distant band can pull a mark far out, and the centre too.", "The shares of the highest filled and the lowest empty state are means over any states that are degenerate with them. Those within 0.3 eV can differ, since a flatter band nearby can outweigh that state.", "The rest of the states lies in shells that aren't named, such as most elements' outer s, or in no orbital, as between the atoms. Most metals' empty p shells aren't projected on, so their neighbours' counts and shares take in part of that weight.", "The remaining notes are on the crystal's structure and ground state.", "r²SCAN+rVV10 puts Cu's and Ag's filled d levels too high, so such a compound's gap is typically 0.6 to 1.1 eV too narrow, and can close."], "values": {"filled_shells": {"Ag 4d": {"electrons_per_atom": 9.9, "centre_eV": -1.6, "lower_mark_eV": -3.3, "upper_mark_eV": -0.5}, "C 2p": {"electrons_per_atom": 2.7, "centre_eV": -5.14, "lower_mark_eV": -8.2, "upper_mark_eV": -2.4}, "O 2p": {"electrons_per_atom": 4.5, "centre_eV": -3.37, "lower_mark_eV": -8.4, "upper_mark_eV": -0.5}, "N 2p": {"electrons_per_atom": 2.8, "centre_eV": -5.7, "lower_mark_eV": -9.9, "upper_mark_eV": -1.4}, "H 1s": {"electrons_per_atom": 0.6, "centre_eV": -5.03, "lower_mark_eV": -8.2, "upper_mark_eV": -3.1}, "S 3p": {"electrons_per_atom": 3.7, "centre_eV": -4.09, "lower_mark_eV": -8.6, "upper_mark_eV": -1.8}}, "shares_within_0.3_eV_of_the_valence_band_top_percent": {"O 2p": 60, "Ag 4d": 29, "N 2p": 6, "S 3p": 1, "C 2p": 1, "the rest": 3}, "shares_within_0.3_eV_of_the_conduction_band_bottom_percent": {"C 2p": 42, "S 3p": 17, "N 2p": 14, "H 1s": 7, "O 2p": 3, "Ag 4d": 1, "the rest": 16}, "shares_of_the_highest_filled_state_percent": {"O 2p": 58, "Ag 4d": 29, "N 2p": 7, "S 3p": 1, "C 2p": 1, "the rest": 4}, "shares_of_the_lowest_empty_state_percent": {"C 2p": 43, "S 3p": 19, "N 2p": 12, "H 1s": 9, "Ag 4d": 1, "O 2p": 1, "the rest": 15}}, "structure": {"cell": {"a": 6.699, "b": 7.77, "c": 8.573, "alpha": 99.92, "beta": 97.25, "gamma": 118.45}, "sites": [["Ag", "2i", 0.0277, 0.019, 0.3134], ["C", "2i", 0.2374, 0.6906, 0.7883], ["C", "2i", 0.2421, 0.7303, 0.626], ["C", "2i", 0.2851, 0.7606, 0.355], ["C", "2i", 0.3314, 0.7564, 0.1913], ["O", "2i", 0.1842, 0.3131, 0.9427], ["O", "2i", 0.2284, 0.0628, 0.9785], ["O", "2i", 0.2738, 0.2917, 0.1888], ["N", "2i", 0.1514, 0.8304, 0.5698], ["N", "2i", 0.1773, 0.8489, 0.4165], ["N", "2i", 0.2295, 0.2234, 0.0364], ["H", "2i", 0.0866, 0.6884, 0.8257], ["H", "2i", 0.2318, 0.5483, 0.7883], ["H", "2i", 0.2309, 0.6015, 0.1117], ["H", "2i", 0.2836, 0.8538, 0.1389], ["H", "2i", 0.3959, 0.8123, 0.8773], ["H", "2i", 0.5156, 0.808, 0.1966], ["S", "2i", 0.366, 0.6495, 0.4881]], "relaxed_in": "r²SCAN+rVV10", "starting_structure": "a measured one from the Crystallography Open Database"}, "ground_state": {"method": "r²SCAN+rVV10", "program": "our DFT code", "energy_above_hull_meV_per_atom": 458, "magnetic_order": "none"}, "notes_on_the_results": {"notes": ["The remaining notes are on the crystal's structure and ground state.", "Its volume ends 8% smaller than in the measured structure from which it began. The calculation leaves out thermal and zero-point expansion."]}, "run_times": {"this_property": ["Our DFT code, r²SCAN+rVV10 single point with density of states (36 atoms, 48 k-points, 567-point k-mesh for the density of states): 72 s on 16 vCPUs (AMD EPYC)."]}}